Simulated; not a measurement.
{"formula": "PtS2O6F2", "space_group": "P-3", "property": "relaxed structure and formation energy", "method": {"name": "r²SCAN+rVV10", "program": "dft", "known_error": "On layered crystals in our tests, it missed measured formation enthalpies by 0.08 eV per atom and volumes by 1.9% on average. Its competing phases and elements may have used any of our builds. Put on one zero, their energies agreed within 0.13 meV per atom in nine of ten, but about one magnetic run in fifty ended in another state."}, "notes": ["A learned potential took the relaxation's first steps, and DFT finished it. No distortion of lower symmetry was looked for, except any that an order of spins or orbitals brings, so the crystal may be unstable against one.", "The values with spin–orbit coupling rest on a further run, with no atom moved and the spins started along c. All the others leave it out.", "The hull is built from a list of measured and predicted phases of these elements, in the same method. Most of those were relaxed by a learned potential and then loosely by DFT, which in a few left the potential's cell as it was.", "In our tests the cohesive energies of 22 transition metals missed by 0.4 eV per atom on average, and a compound carries its elements' errors in proportion.", "The formation energy is relative to fcc Pt, orthorhombic S₈, O₂ molecules and F₂ molecules.", "Our list of phases has no other structure of this formula, so none was compared.", "Without a U, the gap in r²SCAN+rVV10 of a compound with moments on an open d shell can be several times too narrow.", "With spin–orbit coupling a gap in r²SCAN+rVV10 is usually too narrow, so it needn't be nearer the real one than the gap without.", "The magnetic orders were compared without spin–orbit coupling, which is strong on Pt, and can change which is lowest.", "r²SCAN+rVV10 can choose the wrong magnetic order, or give one to a crystal that really has none."], "caution": "Some of these results are doubtful; see the notes after them.", "values": {"formation_energy_eV_per_atom": -1.23, "energy_above_hull_meV_per_atom": 79, "cohesive_energy_eV_per_atom": 4.06, "band_gap_eV": 1.96, "gap_is_direct": false, "least_direct_gap_eV": 2.78, "density_g_per_cm3": 4.34, "volume_Å3_per_atom": 13.68, "magnetic_order": "ferromagnetic", "kind_of_order_is_decided_in_this_method": false, "net_moment_μB_per_formula_unit": 2.0, "formation_energy_with_spin_orbit_eV_per_atom": -1.225, "band_gap_with_spin_orbit_eV": 1.81, "dimensions_of_bonding": 2, "is_polar": false, "nearest_neighbours_Å": {"S–O": 1.45, "S–F": 1.56, "Pt–O": 2.24}, "neighbours": {"Pt": "6 O at 2.24 Å [PtO₆ octahedron]", "S": "3 O at 1.45 Å and 1 F at 1.56 Å", "O": "1 S at 1.45 Å and 1 Pt at 2.24 Å (S–O–Pt 128°)", "F": "1 S at 1.56 Å"}, "lowest_mixture_of_other_formulas": [{"formula": "PtSO4", "space_group": "P4_2/m", "share_of_atoms": 0.545, "formation_energy_eV_per_atom": -1.008, "structure_is_from": "OQMD"}, {"formula": "SO2F2", "space_group": "P4_12_12", "share_of_atoms": 0.455, "formation_energy_eV_per_atom": -1.669, "structure_is_from": "the Materials Project"}], "energy_above_that_mixture_meV_per_atom": 79}, "structure": {"cell": {"a": 4.989, "c": 6.981}, "sites": [["Pt", "1a", 0, 0, 0], ["S", "2d", "1/3", "2/3", 0.24], ["O", "6g", 0.0506, 0.3833, 0.1914], ["F", "2d", "1/3", "2/3", 0.4634]], "relaxed_in": "r²SCAN+rVV10", "before_relaxation": {"source": "a calculated one from the Alexandria database", "space_group": "P-3", "cell": {"a": 5.162, "c": 7.345}, "sites": [["Pt", "1a", 0, 0, 0], ["S", "2d", "1/3", "2/3", 0.2266], ["O", "6g", 0.0655, 0.3837, 0.1809], ["F", "2d", "1/3", "2/3", 0.443]]}}, "notes_on_the_results": {"notes": ["Another state ties with parallel spins, which are shown by convention.", "Through its 6 O, Pt shares corners with 6 S. Through its 3 O and 1 F, S shares corners with 3 Pt.", "The strongest bonds, judged by their lengths, form layers, and the shortest contact between those is F–F at 2.93 Å.", "The magnetic order is undecided, since the lowest states are too close to rank with confidence.", "The band gap runs from the top of the valence bands at M in the majority spin to the bottom of the conduction bands at a point near k = (0.33, −0.15, 0.35) in the other. The least direct gap within one spin lies at a point near k = (0.36, −0.19, 0.36). Here k is in the reciprocal axes of the conventional cell."]}, "run_times": {"relaxation_and_ground_state": ["The learned potential PET-MAD, first guess at the structure, which DFT may not use (11 atoms): 12 s on 4 vCPUs (Intel Xeon).", "r²SCAN+rVV10 single point, 5 runs: from 5 s (11 atoms, 48 k-points, light settings) to 9 s (22 atoms, 32 k-points, spin-polarised, light settings) on 4 vCPUs (AMD EPYC), summing to 37 s.", "r²SCAN+rVV10 single point, 3 runs (spin-polarised, light settings): from 5 s (22 atoms, 24 k-points) to 13 s (44 atoms, 16 k-points) on 16 vCPUs (AMD EPYC), summing to 24 s.", "r²SCAN+rVV10 relaxation, 3 runs (spin-polarised): from 10 s (22 atoms, 144 k-points, 2 steps) to 12 s (11 atoms, 72 k-points, 9 steps) on 16 vCPUs (AMD EPYC), summing to 33 s.", "r²SCAN+rVV10 single point with band energies, 3 runs (11 atoms, 288 k-points, spin-polarised): from 6 s (bands at 52 k-points) to 10 s (bands at 90 k-points) on 16 vCPUs (AMD EPYC), summing to 24 s.", "r²SCAN+rVV10 single point with band energies (11 atoms, 48 k-points, bands at 19 k-points, spin-polarised): 10 s on 4 vCPUs (AMD EPYC).", "r²SCAN+rVV10+SOC single point with band energies, 2 runs (11 atoms, 48 k-points): 7 s (with a search for the band edges over many further k-points) and 8 s (bands at 19 k-points) on 16 vCPUs (AMD EPYC).", "Together these used 30 vCPU-minutes."]}}